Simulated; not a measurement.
{"formula": "ZrAgZn", "space_group": "P-6m2", "property": "Bader charges", "method": {"name": "r²SCAN, with Bader's analysis of the density", "program": "our DFT code", "known_error": "In our tests on over 100 crystals, our DFT code's and VASP's mean charges of an element differed by 0.01 e in the median, and by about 0.3 e at most, in perchlorates, where our DFT code's match a calculation with all the electrons."}, "notes": ["A Bader charge is not an oxidation state: in a salt it's usually smaller, and in an alloy it also counts how the atoms share the space.", "Our own script averages the atoms' charges, and gives any maximum of the density on a bond between two like atoms of a non-metal or metalloid to those atoms.", "Electrons between the atoms, as in an electride, count as an atom's unless the density has a maximum there."], "structure": {"cell": {"a": 4.606, "c": 2.89}, "sites": [["Zr", "1a", 0, 0, 0], ["Ag", "1d", "1/3", "2/3", 0.5], ["Zn", "1f", "2/3", "1/3", 0.5]], "relaxed_in": "r²SCAN", "starting_structure": "a calculated one from the Alexandria database"}, "values": {"mean_charges_e": {"Zr": 1.21, "Ag": -0.83, "Zn": -0.38}, "mean_basin_volumes_Å3": {"Zr": 15.8, "Ag": 20.4, "Zn": 16.9}}, "ground_state": {"method": "r²SCAN", "program": "our DFT code", "energy_above_hull_meV_per_atom": 51, "magnetic_order": "none"}, "notes_on_the_results": {"notes": ["The remaining notes are on the crystal's structure and ground state.", "Another structure of this formula, one from Alexandria in space group P6_3/mmc, lies 10 meV per atom below the crystal."]}, "run_times": {"this_property": ["Our DFT code, r²SCAN single point with Bader charges (3 atoms, 5,175 k-points): 19 s on 4 vCPUs (AMD EPYC)."]}}